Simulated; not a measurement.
{"formula": "SrSnOSe", "space_group": "Pnma", "property": "Bader charges", "method": {"name": "r²SCAN+rVV10, with Bader's analysis of the density", "program": "our DFT code", "known_error": "In our tests on over 100 crystals, our DFT code's and VASP's mean charges of an element differed by 0.01 e in the median, and by about 0.3 e at most, in perchlorates, where our DFT code's match a calculation with all the electrons."}, "notes": ["A Bader charge is not an oxidation state: in a salt it's usually smaller, and in an alloy it also counts how the atoms share the space.", "Our own script averages the atoms' charges, and gives any maximum of the density on a bond between two like atoms of a non-metal or metalloid to those atoms.", "The values leave out spin–orbit coupling.", "The remaining notes are on the crystal's structure and ground state.", "The gap in r²SCAN+rVV10 is typically 20 to 30% too narrow, by our tests."], "values": {"mean_charges_e": {"Sr": 1.57, "Sn": 0.93, "O": -1.4, "Se": -1.1}, "mean_basin_volumes_Å3": {"Sr": 18.7, "Sn": 26.1, "O": 15.9, "Se": 35.2}}, "structure": {"cell": {"a": 7.417, "b": 3.99, "c": 12.97}, "sites": [["Sr", "4c", 0.1883, 0.25, 0.0623], ["Sn", "4c", 0.1815, 0.25, 0.7917], ["O", "4c", 0.4944, 0.25, 0.5951], ["Se", "4c", 0.123, 0.25, 0.3866]], "relaxed_in": "r²SCAN+rVV10", "starting_structure": "a calculated one from the Open Quantum Materials Database"}, "ground_state": {"method": "r²SCAN+rVV10", "program": "our DFT code", "energy_above_hull_meV_per_atom": 116, "magnetic_order": "none"}, "run_times": {"this_property": ["Our DFT code, r²SCAN+rVV10 single point with Bader charges (16 atoms, 112 k-points): 15 s on 16 vCPUs (AMD EPYC)."]}}